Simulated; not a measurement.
{"formula": "CaRh2Si", "space_group": "P6_3/mmc", "property": "relaxed structure and formation energy", "method": {"name": "r²SCAN", "program": "dft", "known_error": "On alloys and other crystals with few anions or none in our tests, it missed measured formation enthalpies by 0.05 eV per atom and volumes by 1.5% on average. Its competing phases and elements may have used any of our builds. Put on one zero, their energies agreed within 0.13 meV per atom in nine of ten, but about one magnetic run in fifty ended in another state."}, "notes": ["A learned potential took the relaxation's first steps, and DFT finished it. No distortion of lower symmetry was looked for, except any that an order of spins or orbitals brings, so the crystal may be unstable against one.", "The hull is built from a list of measured and predicted phases of these elements, in the same method. Most of those were relaxed by a learned potential and then loosely by DFT, which in a few left the potential's cell as it was.", "In our tests the cohesive energies of 22 transition metals missed by 0.4 eV per atom on average, and a compound carries its elements' errors in proportion.", "The states at the Fermi level are averaged over about 0.1 eV.", "A label such as Ca1 counts that element's sites, in the structure's order.", "The formation energy is relative to fcc Ca, fcc Rh and diamond Si.", "Our list of phases has no other structure of this formula, so none was compared."], "structure": {"cell": {"a": 5.595, "c": 14.753}, "sites": [["Ca", "2c", "1/3", "2/3", 0.25], ["Ca", "4f", "1/3", "2/3", 0.0402], ["Rh", "12k", 0.1651, 0.3302, 0.6326], ["Si", "2a", 0, 0, 0], ["Si", "2b", 0, 0, 0.25], ["Si", "2d", "1/3", "2/3", 0.75]], "relaxed_in": "r²SCAN", "before_relaxation": {"source": "a calculated one from the Open Quantum Materials Database", "space_group": "P6_3/mmc", "cell": {"a": 5.639, "c": 14.872}, "sites": [["Ca", "2c", "1/3", "2/3", 0.25], ["Ca", "4f", "1/3", "2/3", 0.0402], ["Rh", "12k", 0.1654, 0.3308, 0.6319], ["Si", "2a", 0, 0, 0], ["Si", "2b", 0, 0, 0.25], ["Si", "2d", "1/3", "2/3", 0.75]]}}, "values": {"formation_energy_eV_per_atom": -0.865, "energy_above_hull_meV_per_atom": 0, "cohesive_energy_eV_per_atom": 5.27, "band_gap_eV": 0.0, "states_at_fermi_level_per_eV_per_atom": 0.48, "unenhanced_sommerfeld_coefficient_mJ_per_K2_per_mol_of_atoms": 1.13, "density_g_per_cm3": 6.82, "volume_Å3_per_atom": 16.67, "magnetic_order": "none", "dimensions_of_bonding": 3, "is_polar": false, "nearest_neighbours_Å": {"Rh–Si": 2.36, "Ca–Rh": 3.03, "Ca–Ca": 3.09}, "neighbours": {"Ca1": "2 Ca at 3.09 Å, 6 Si at 3.23 Å and 12 Rh at 3.29 Å", "Ca2": "9 Rh (3 at 3.03 and 6 at 3.11 Å), 4 Ca (1 at 3.09 and 3 at 3.44 Å) and 3 Si at 3.28 Å", "Rh": "3 Si (1 at 2.36, 1 at 2.38 and 1 at 2.53 Å), 4 Rh (2 at 2.77 and 2 at 2.82 Å) and 5 Ca (1 at 3.03, 2 at 3.11 and 2 at 3.29 Å)", "Si1": "6 Rh at 2.53 Å and 6 Ca at 3.28 Å", "Si2": "6 Rh at 2.36 Å, 3 Si at 3.23 Å and 3 Ca at 3.23 Å", "Si3": "6 Rh at 2.38 Å, 3 Ca at 3.23 Å and 3 Si at 3.23 Å"}, "lowest_mixture_of_other_formulas": [{"formula": "CaRh3Si2", "space_group": "Imma", "share_of_atoms": 0.5, "formation_energy_eV_per_atom": -0.993, "structure_is_from": "our own calculations"}, {"formula": "Ca2Rh3Si", "space_group": "R-3m", "share_of_atoms": 0.5, "formation_energy_eV_per_atom": -0.736, "structure_is_from": "OQMD"}], "energy_above_that_mixture_meV_per_atom": -1}, "notes_on_the_results": {"notes": ["The relaxed crystal is itself among the listed phases, one from OQMD.", "No lower state came from starting with parallel spins."]}, "run_times": {"relaxation_and_ground_state": ["The learned potential PET-MAD, first guess at the structure, which DFT may not use (24 atoms): 14 s on 4 vCPUs (AMD EPYC).", "r²SCAN single point, 5 runs (24 atoms): from 17 s (32 k-points, spin-polarised) to 47 s (147 k-points, spin-polarised, light settings) on 4 vCPUs, summing to 2.7 min.", "r²SCAN relaxation (24 atoms, 147 k-points, 4 steps): 14 s on 16 vCPUs (Intel Xeon).", "r²SCAN single point with band energies (24 atoms, 147 k-points, bands at 71 k-points): 12 s on 16 vCPUs (AMD EPYC).", "Together these used 19 vCPU-minutes."]}}